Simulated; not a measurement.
{"formula": "Pb2Se5", "space_group": "P1", "property": "surface energy and band edges", "of": {"face": "(1 1 0)", "terminations": ["Se, with PbSe at 0.41 Å, Se at 0.80 Å and Se at 1.15 Å beneath it as cut", "Se, with Pb at 0.38 Å beneath it as cut"]}, "method": {"name": "r²SCAN+rVV10 on a slab", "program": "dft"}, "notes": ["The slab's two sides differ, so its energy and stress are their means, and any pair of numbers is in the order of the terminations.", "The slab is bare and stoichiometric. A learned potential (PET-OMat) chose its cut.", "The values leave out spin–orbit coupling.", "The remaining notes are on the crystal's structure and ground state.", "The ground state's two gaps alone don't show whether spin–orbit coupling has inverted the bands.", "Without spin–orbit coupling, the gap in r²SCAN+rVV10 of a compound of Pb, Bi or Po can be far wider than the real one, as it is in PbTe and Bi₂Te₃."], "caution": "Some of these results are doubtful; see the notes after them.", "values": {"mean_surface_energy_J_per_m2": null, "ionisation_energy_eV": null, "electron_affinity_eV": null}, "structure": {"cell": {"a": 5.412, "b": 6.06, "c": 6.213, "alpha": 95.35, "beta": 94.67, "gamma": 106.42}, "sites": [["Pb", "1a", 0, 0, 0], ["Pb", "1a", 0.2205, 0.483, 0.4666], ["Se", "1a", -0.0156, -0.0627, 0.4948], ["Se", "1a", 0.1411, 0.5626, 0.99], ["Se", "1a", 0.5566, 0.5569, 0.8929], ["Se", "1a", 0.5732, 0.246, 0.2475], ["Se", "1a", 0.5778, 1.0054, 0.5402]], "relaxed_in": "r²SCAN+rVV10", "starting_structure": "a calculated one from the Alexandria database", "slab": {"atoms": 42, "thickness_A": 20.3, "surface_cell": {"a": 6.21, "b": 9.2, "gamma": 89.2}}}, "ground_state": {"method": "r²SCAN+rVV10", "program": "dft", "energy_above_hull_meV_per_atom": 88, "magnetic_order": "none"}, "notes_on_the_results": {"notes": ["As cut, the slab has an electric field inside, from a polar cut or from charge that passes between its sides, and it wasn't relaxed. Another termination of this face needn't have one. Such a field tilts a slab's levels, and makes its energy depend on its thickness. So its figures are unreliable, and none is given as a value.", "The cut breaks 8.8 Pb–Se (3.03 to 3.28 Å) bonds per nm², besides 1.8 Pb–Se (3.49 Å) contacts, for the two new faces together.", "The remaining notes are on the crystal's structure and ground state.", "The crystal's relaxation moved far from the starting structure."], "on_the_method": {"known_error": "None applies, since it gives no value."}}, "run_times": {"this_property": ["The learned potential PET-OMat, first guess at the structure, which DFT may not use (7 atoms): 11 s on 4 vCPUs (AMD EPYC).", "The learned potential PET-OMat, screening and relaxations of candidate slabs, 5 runs (at most 128 atoms): from 52 s (1 face) to 2.4 min (12 faces) on 16 vCPUs, summing to 6.3 min.", "r²SCAN+rVV10 single point, 30 runs: from 5 s (7 atoms, 180 k-points) to 5.5 min (84 atoms, 10 k-points, cell with vacuum) on 16 vCPUs, summing to 36 min.", "r²SCAN+rVV10 single point, 5 runs: from 11 s (7 atoms, 180 k-points) to 25 s (7 atoms, 990 k-points) on 16 vCPUs, summing to 86 s.", "r²SCAN+rVV10 single point (7 atoms, 1,080 k-points): 85 s on 4 vCPUs (AMD EPYC 9R45).", "r²SCAN+rVV10 relaxation in a fixed cell (28 atoms, 12 k-points, cell with vacuum, 9 steps): 81 s on 16 vCPUs (Intel Xeon).", "r²SCAN+rVV10 relaxation in a fixed cell, 5 runs (cell with vacuum): from 61 s (21 atoms, 16 k-points, 9 steps) to 5.4 min (84 atoms, 8 k-points, 12 steps) on 16 vCPUs, summing to 13 min.", "HSE06 single point with band energies (7 atoms, 80 k-points, bands at 8 k-points): 53 s on 16 vCPUs (Intel Xeon).", "HSE06 single point with band energies, 2 runs (7 atoms, 80 k-points): 31 s (bands at 14 k-points) and 38 s (bands at 15 k-points) on 16 vCPUs (AMD EPYC).", "r²SCAN+rVV10 single point with band energies, 2 runs (7 atoms, bands at 1 k-point): 18 s (80 k-points) and 23 s (112 k-points) on 4 vCPUs (Intel Xeon).", "r²SCAN+rVV10 single point with band energies (84 atoms, 10 k-points, bands at 11 k-points, cell with vacuum): 7.1 min on 16 vCPUs (Intel Xeon).", "HSE06 single point (21 atoms, 16 k-points, cell with vacuum): 3.2 min on 16 vCPUs (Intel Xeon).", "Together these used 19 vCPU-hours.", "These runs were for 10 cuts of its faces together."]}}